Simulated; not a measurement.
{"formula": "Ba4P3", "space_group": "Pbam", "property": "large polarons", "method": {"name": "r²SCAN+rVV10, by Fröhlich's model and Feynman's solution of it, from the band masses, the Born charges and the vibrations at Γ, with the response to a field in r²SCAN", "program": "dft", "known_error": "In our tests on six simple semiconductors and halides, the electrons' coupling lay within 20% of the value that follows from measurements in five (listed by Devreese, arXiv:cond-mat/0004497) and was half of it in CuCl (whose measured phonon we took from memory), and holes, edges of d or f bands and compounds of Pb, Bi or Po weren't tested."}, "notes": ["Masses are in electron masses, at the polar phonons' energy from each band edge, and α is the Fröhlich coupling. The model leaves out short-range forces, which can trap a carrier whatever its α.", "Here k is in the reciprocal vectors of the cell that is given."], "caution": "Some of these results are doubtful; see the notes after them.", "structure": {"cell": {"a": 12.553, "b": 13.217, "c": 11.294}, "sites": [["Ba", "4e", 0, 0, 0.1827], ["Ba", "4g", 0.1068, 0.2934, 0], ["Ba", "4g", 0.2255, 0.5829, 0], ["Ba", "4h", 0.1227, 0.1296, 0.5], ["Ba", "8i", 0.096, 0.7367, 0.2815], ["Ba", "8i", 0.172, 0.4336, 0.3182], ["P", "4f", 0, 0.5, 0.1014], ["P", "4g", 0.1371, 0.8609, 0], ["P", "4h", 0.0333, 0.5792, 0.5], ["P", "4h", 0.1373, 0.887, 0.5], ["P", "8i", 0.1648, 0.1785, 0.236]], "relaxed_in": "r²SCAN+rVV10", "starting_structure": "a calculated one from the Materials Project"}, "values": {"electron_frohlich_coupling": 1.87, "electron_polaron_binding_meV": 45, "electron_polaron_mass_m_e": 1.1, "hole_frohlich_coupling": 1.87, "hole_polaron_binding_meV": 45, "hole_polaron_mass_m_e": 1.2, "mean_longitudinal_polar_phonon_meV": 24}, "ground_state": {"method": "r²SCAN+rVV10", "program": "dft", "energy_above_hull_meV_per_atom": 0, "magnetic_order": "none"}, "notes_on_the_results": {"notes": ["ε∞ is 8.00 and ε₀ is 23.2, and 1/ε∞ − 1/ε₀, as a mean over directions, is 0.0815. The longitudinal polar modes that screen most lie between 10 and 33 meV. One mean stands for them only roughly.", "Electrons, at the zone-boundary point k = (0, 0, 0.5): the conductivity mass is 0.79, and α uses ⟨√m⟩² = 0.82. Summed over the polar modes, α is 1.87, and with a mean phonon of 23 meV the length √(ħ/2mω) is 14.1 Å. The polaron is bound by 44.7 meV, and its mass is 1.1.", "Holes, at Γ: the conductivity mass is 0.84, and α uses ⟨√m⟩² = 0.85. Summed over the polar modes, α is 1.87, and with a mean phonon of 24 meV the length √(ħ/2mω) is 13.8 Å. The polaron is bound by 45.1 meV, and its mass is 1.2.", "With so narrow a calculated gap, ε∞ and a light band's mass can be far off, and the polarons' values with them.", "The remaining notes are on the crystal's structure and ground state.", "Learned potentials relaxed some other structures of this formula and put them higher, and DFT didn't calculate them, so one may still be lower.", "At its size, the gap in r²SCAN+rVV10 is typically 20 to 40% too narrow, by our tests, and can be under half the real one."]}, "run_times": {"this_property": ["r²SCAN+rVV10 finite-difference Γ-point phonons with their ground state (56 atoms, 3×3×3 k-mesh): 45 min on 16 vCPUs (Intel Xeon).", "r²SCAN DFPT permittivity and Born charges with their ground state (56 atoms, 3×3×3 k-mesh, further k-points of its own for the field's response): 4.5 min on 16 vCPUs (Intel Xeon).", "r²SCAN+rVV10 single point with band energies, 2 runs (56 atoms, 8 k-points, bands at 56 k-points): 2.5 to 2.6 min each on 16 vCPUs (Intel Xeon).", "Together these used 15 vCPU-hours."]}}